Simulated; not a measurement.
{"formula": "In3GaO6", "space_group": "R-3", "property": "effective masses", "method": {"name": "r²SCAN without spin–orbit coupling or phonons, as the bare bands' conductivity masses, averaged over each edge's carriers at 300 K", "program": "The DFT code and BoltzTraP2 26.3.1"}, "notes": ["A carrier's mass is the harmonic mean over directions.", "The distance to the next band is the least at one k-point, among the states within 0.1 eV of the edge.", "Coordinates of k are in the reciprocal axes of the conventional cell.", "The remaining notes are on the crystal's structure and ground state.", "The gap of an oxide of Zn, Cd, In or tetravalent Sn in r²SCAN is often half the real one."], "caution": "Some of these results are doubtful; see the notes after them.", "values": {"electron_mass_mₑ": 0.22, "electron_masses_by_direction_mₑ": {"in the ab plane": 0.21, "along c": 0.23}, "electron_density_of_states_mass_mₑ": 0.21, "effective_density_of_conduction_states_at_300_K_per_cm3": 2.5e+18, "conduction_bottom_at": "Γ", "distance_to_the_next_conduction_band_eV": 3.94, "hole_mass_mₑ": 3.2, "hole_masses_by_direction_mₑ": {"in the ab plane": 3.6, "along c": 2.6}, "hole_density_of_states_mass_mₑ": 12, "effective_density_of_valence_states_at_300_K_per_cm3": 1.1e+21, "valence_top_at": "zone-boundary point k = (0.5, 0.5, 0)", "distance_to_the_next_valence_band_eV": 0.0}, "structure": {"cell": {"a": 8.94, "c": 10.577}, "sites": [["In", "18f", 0.0426, 0.2667, 0.2067], ["Ga", "3a", 0, 0, 0], ["Ga", "3b", 0, 0, 0.5], ["O", "18f", 0.0241, 0.2036, 0.4026], ["O", "18f", 0.0267, 0.185, 0.883]], "relaxed_in": "r²SCAN", "starting_structure": "a calculated one from the Alexandria database"}, "ground_state": {"method": "r²SCAN", "program": "dft", "energy_above_hull_meV_per_atom": 20, "magnetic_order": "none"}, "notes_on_the_results": {"on_the_method": {"known_error": "We have no test on bands as narrow as its holes', whose masses depend strongly on the functional, and whose real carriers often hop as small polarons, while in our tests the electrons' masses of 12 semiconductors were 8% off HSE06's."}}, "run_times": {"this_property": ["r²SCAN single point with band energies, 6 runs (20 atoms, 54 k-points): from 7 s (bands at 46 k-points) to 38 s (bands at 320 k-points) on 16 vCPUs, summing to 2.1 min.", "r²SCAN single point with band energies (20 atoms, 54 k-points, bands at 1 k-point): 15 s on 4 vCPUs (Intel Xeon).", "BoltzTraP2, band interpolation and Boltzmann transport (20 atoms, 8 bands, 660 irreducible k-points): 26 s on 4 vCPUs (AMD EPYC).", "Together these used 36 vCPU-minutes."]}}